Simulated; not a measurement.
{"formula": "CrCl3", "space_group": "C2/m", "property": "effective masses", "method": {"name": "r²SCAN+U+rVV10 without spin–orbit coupling or phonons, as the bare bands' conductivity masses, averaged over each edge's carriers at 300 K", "program": "The DFT code and BoltzTraP2 26.3.1"}, "notes": ["The layers lie in the ab plane.", "A carrier's mass is the harmonic mean over directions.", "The distance to the next band is the least at one k-point, among the states within 0.1 eV of the edge.", "A density-of-states mass is that of one band with both spins which would hold as many carriers.", "The moments are held in their order, which a real crystal may have lost at 300 K. Another order, even of nearly the same energy, can halve or double a heavy mass.", "These masses can depend strongly on the U, and with the same U two codes differed by a quarter in one of our tests. Real carriers in such a crystal may hop as small polarons, which are left out.", "Coordinates of k are in the reciprocal axes of the conventional cell.", "The remaining notes are on the crystal's structure and ground state.", "In our tests on five chlorides and bromides, the gap in r²SCAN with a U was up to 1.5 eV too narrow.", "r²SCAN+U+rVV10 can choose the wrong magnetic order, or give one to a crystal that really has none."], "caution": "Some of these results are doubtful; see the notes after them.", "structure": {"cell": {"a": 5.976, "b": 10.345, "c": 6.086, "beta": 108.55}, "sites": [["Cr", "4g", 0, 0.1666, 0], ["Cl", "4i", 0.2211, 0, 0.2331], ["Cl", "8j", 0.251, 0.3236, 0.2307]], "relaxed_in": "r²SCAN+U+rVV10 (U = 1 eV on Cr)", "starting_structure": "a calculated one from the Materials Project"}, "values": {"electron_mass_mₑ": 4.7, "electron_masses_by_direction_mₑ": {"at 8° from [101]": 2.5, "along b": 7.7, "at 9° from [10−1]": 8.4}, "electron_mass_within_layers_mₑ": 6.6, "electron_density_of_states_mass_mₑ": 4.6, "effective_density_of_conduction_states_at_300_K_per_cm3": 2.5e+20, "conduction_bottom_at": "near k = (0.14, 1, 0.36)", "distance_to_the_next_conduction_band_of_its_spin_eV": 0.01, "distance_to_the_conduction_bottom_of_the_other_spin_eV": 0.88, "hole_mass_mₑ": 3.8, "hole_masses_by_direction_mₑ": {"at 4° from a": 3.0, "along b": 3.6, "at 4° from the normal to the ab plane": 5.6}, "hole_mass_within_layers_mₑ": 3.3, "hole_density_of_states_mass_mₑ": 2.8, "effective_density_of_valence_states_at_300_K_per_cm3": 1.2e+20, "valence_top_at": "zone-boundary point k = (0, 1, 0)", "distance_to_the_next_valence_band_of_its_spin_eV": 0.07, "distance_to_the_valence_top_of_the_other_spin_eV": 0.47}, "ground_state": {"method": "r²SCAN+U+rVV10", "program": "dft", "energy_above_hull_meV_per_atom": 0, "magnetic_order": "ferromagnetic", "kind_of_order_is_decided_in_this_method": false}, "notes_on_the_results": {"notes": ["The remaining notes are on the crystal's structure and ground state.", "The magnetic order is undecided, since the lowest states are too close to rank with confidence.", "The gap depends on the order: in r²SCAN+U+rVV10 and on the same k-points, another state, with opposed spins and no net moment, has a gap that is 0.20 eV wider."], "on_the_method": {"known_error": "We have no test on magnets or on bands as narrow as its electrons' and holes', whose masses depend strongly on the functional and the U, and whose real carriers often hop as small polarons."}}, "run_times": {"this_property": ["r²SCAN+U+rVV10 single point with band energies, 6 runs (8 atoms, 240 k-points, spin-polarised): from 11 s (bands at 86 k-points) to 29 s (bands at 320 k-points) on 16 vCPUs (AMD EPYC), summing to 2.0 min.", "BoltzTraP2, band interpolation and Boltzmann transport (8 atoms, 9 bands, 606 irreducible k-points): 19 s on 4 vCPUs (AMD EPYC).", "Together these used 34 vCPU-minutes."]}}